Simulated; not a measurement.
{"formula": "Li3NbO4", "space_group": "I4/mmm", "property": "band gap under pressure", "method": {"name": "r²SCAN, from cells of slightly less and more volume with the shape and atoms relaxed, at 0 K", "program": "dft", "known_error": "In our tests of r²SCAN on nine mostly stiff crystals without moments, the gap's dE/d ln V was on average 1.0 eV from the measured one and its dE/dP 7 meV per GPa, though a soft crystal's error per GPa can be many times that."}, "notes": ["The remaining notes are on the crystal's structure and ground state.", "The gap in r²SCAN is typically 20 to 30% too narrow, by our tests."], "caution": "Some of these results are doubtful; see the notes after them.", "values": {"gap_slope_with_pressure_meV_per_GPa": -3.0, "gap_slope_with_log_volume_eV": 0.3, "least_direct_gap_slope_with_log_volume_eV": -0.06, "hydrostatic_bulk_modulus_GPa": 100}, "structure": {"cell": {"a": 4.106, "c": 8.456}, "sites": [["Li", "2a", 0, 0, 0], ["Li", "4d", 0, 0.5, 0.25], ["Nb", "2b", 0, 0, 0.5], ["O", "4c", 0, 0.5, 0], ["O", "4e", 0, 0, 0.2741]], "relaxed_in": "r²SCAN", "starting_structure": "a calculated one from the Materials Project"}, "ground_state": {"method": "r²SCAN", "program": "dft", "energy_above_hull_meV_per_atom": 62, "band_gap_eV": 1.66, "magnetic_order": "none"}, "notes_on_the_results": {"notes": ["With 2% less and more volume (steps of 0.02 in ln V), and the shape and atoms relaxed, the pressure changes by +2.17 and −1.84 GPa, which is a bulk modulus of 100 GPa. Each 1% of volume changes a by 0.13% and c by 0.73%.", "The r²SCAN gap changes by −8 meV when squeezed and by +4 meV when stretched, so dE/d ln V is 0.30 eV and dE/dP is −3.0 meV per GPa. The two sides differ, so that slope is rough.", "The least direct gap changes by +2 meV when squeezed and by −1 meV when stretched, so its dE/d ln V is −0.06 eV and its dE/dP is 0.6 meV per GPa.", "A slope of under 1 eV in the volume is within the method's error, so even its sign is unsure.", "The remaining notes are on the crystal's structure and ground state.", "The crystal lies 62 meV per atom above another structure of this formula, a measured one (COD 2009724) in space group I-43m."]}, "run_times": {"this_property": ["r²SCAN relaxation in a fixed cell, 5 runs (8 atoms, 600 k-points): from 7 s (1 step) to 10 s (4 steps) on 4 vCPUs (AMD EPYC), summing to 44 s.", "r²SCAN single point with band energies, 3 runs (8 atoms, 128 k-points, bands at 50 k-points): 5 to 6 s each on 4 vCPUs (AMD EPYC), summing to 17 s.", "Together these used 4.1 vCPU-minutes."]}}